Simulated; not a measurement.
{"formula": "GeAsSe", "space_group": "C2/m", "property": "orbital make-up of the electronic states", "method": {"name": "r²SCAN+rVV10, with Löwdin's projections of the states", "program": "our DFT code", "known_error": "In our tests on 61 crystals, our DFT code and VASP agreed within 0.05 eV on a centre and 1 point on a share nine times in ten, but another choice of orbitals often changes a share by 10 to 60% of itself, and typically moves a centre by 0.1 eV, or by 0.3 for an early metal's d and 0.7 for a metal's p."}, "notes": ["Our DFT code projects the states on free atoms' orbitals, made orthogonal by Löwdin's method, and our own script averages over energy, so counts and shares are approximate.", "A shell's centre is the mean energy of the middle 80% of its filled states, over all its element's atoms, and its marks are the means around their 10% and 90% points. Its count includes its share of the bonds, so a formally empty shell has one too.", "Energies are from the valence-band top, and states are counted down to −17 eV. A shell may have gaps between its marks, so its centre is a mean and needn't be a level. Weight in a distant band can pull a mark far out, and the centre too.", "The shares of the highest filled and the lowest empty state are means over any states that are degenerate with them. Those within 0.3 eV can differ, since a flatter band nearby can outweigh that state.", "The rest of the states lies in shells that aren't named, such as most elements' outer s, or in no orbital, as between the atoms.", "These states are calculated without spin–orbit coupling, which would split Se 4p."], "caution": "The crystal's structure or ground state is in some doubt; see the notes after the results.", "structure": {"cell": {"a": 11.511, "b": 3.84, "c": 6.773, "beta": 93.78}, "sites": [["Ge", "4i", 0.0514, 0, 0.2916], ["As", "4i", 0.4003, 0, 0.9192], ["Se", "4i", 0.1454, 0, 0.6151]], "relaxed_in": "r²SCAN+rVV10", "starting_structure": "a calculated one from the Alexandria database"}, "values": {"filled_shells": {"Ge 4s": {"electrons_per_atom": 1.4, "centre_eV": -9.39, "lower_mark_eV": -14.5, "upper_mark_eV": -5.7}, "Ge 4p": {"electrons_per_atom": 2.3, "centre_eV": null, "lower_mark_eV": null, "upper_mark_eV": -2.0}, "As 4s": {"electrons_per_atom": 1.7, "centre_eV": -10.49, "lower_mark_eV": -13.2, "upper_mark_eV": -4.1}, "As 4p": {"electrons_per_atom": 3.3, "centre_eV": -3.18, "lower_mark_eV": null, "upper_mark_eV": -1.1}, "Se 4p": {"electrons_per_atom": 4.4, "centre_eV": -2.83, "lower_mark_eV": -6.4, "upper_mark_eV": -0.8}}, "shares_within_0.3_eV_of_the_valence_band_top_percent": {"Se 4p": 74, "As 4p": 21, "Ge 4p": 2, "the rest": 2}, "shares_within_0.3_eV_of_the_conduction_band_bottom_percent": {"Se 4p": 33, "Ge 4s": 27, "As 4p": 19, "Ge 4p": 12, "As 4s": 3, "the rest": 6}, "shares_of_the_highest_filled_state_percent": {"Se 4p": 72, "As 4p": 24, "Ge 4p": 2, "the rest": 1}, "shares_of_the_lowest_empty_state_percent": {"Se 4p": 44, "Ge 4s": 28, "As 4p": 13, "Ge 4p": 8, "As 4s": 1, "the rest": 6}}, "ground_state": {"method": "r²SCAN+rVV10", "program": "our DFT code", "energy_above_hull_meV_per_atom": 59, "magnetic_order": "none"}, "notes_on_the_results": {"notes": ["Part of Ge 4p lies far down, among the s bands, which pull its lower mark down to −13.1 eV, and can pull its centre too, which comes out at −5.23 eV, so neither is given as a value.", "Part of As 4p lies far down, among the s bands, which pull its lower mark down to −8.0 eV, so that isn't given as a value.", "The remaining notes are on the crystal's structure and ground state.", "The crystal lies 59 meV per atom above another structure of this formula, a measured one (COD 1524563) in space group Pnna.", "At its size, the gap in r²SCAN+rVV10 is typically 20 to 40% too narrow, by our tests, and can be under half the real one."]}, "run_times": {"this_property": ["Our DFT code, r²SCAN+rVV10 single point with density of states (6 atoms, 320 k-points, 1,800-point k-mesh for the density of states): 22 s on 16 vCPUs (AMD EPYC)."]}}